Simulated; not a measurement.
{"formula": "Mg4NiIrIn2", "space_group": "P-6m2", "property": "Mössbauer parameters", "of": {"nucleus": "193Ir"}, "method": {"name": "r²SCAN", "program": "dft", "known_error": "These runs use's own PAW data, which differ from the ground state's."}, "notes": ["Spin–orbit coupling is left out, which can move the gradients at and beside Ir and In. In our tests it moved some heavy elements' by next to nothing, and Bi's in Bi₂Se₃ by over half."], "structure": {"cell": {"a": 4.565, "c": 8.376}, "sites": [["Mg", "2g", 0, 0, 0.3284], ["Mg", "2h", "1/3", "2/3", 0.1739], ["Ni", "1a", 0, 0, 0], ["Ir", "1d", "1/3", "2/3", 0.5], ["In", "1e", "2/3", "1/3", 0], ["In", "1f", "2/3", "1/3", 0.5]], "relaxed_in": "r²SCAN", "starting_structure": "a calculated one from the Open Quantum Materials Database"}, "values": {"sites": {"Ir": {"isomer_shift_mm_per_s": 0.22, "quadrupole_splitting_mm_per_s": -0.22, "Vzz_1e21_V_per_m2": -1.41, "asymmetry": 0, "Vzz_axis": "along c (towards a neighbouring Mg)"}}}, "ground_state": {"method": "r²SCAN", "program": "dft", "energy_above_hull_meV_per_atom": 18, "magnetic_order": "none"}, "notes_on_the_results": {"notes": ["The parameters are for atoms at rest. Velocities are for the γ ray of 73 keV. The splitting has the sign of eQVzz, for the ground level's tabulated quadrupole moment Q of +751 mb (Stone, IAEA, INDC(NDS)-0833, 2021).", "By Löwdin's projections in the DFT code, Ir's d orbitals hold 8.58 electrons, and dxy + dx²−y² − (dxz + dyz)/2 − dz² is −0.13, with z along the axis of Vzz. These counts move charge from anions to cations, so they compare only between sites with like neighbours, and to about 0.03 electron. A positive imbalance makes Vzz more positive, but uneven p orbitals, which aren't counted, often outweigh it.", "The isomer shift is against Ir metal, from the density at the nucleus by a straight line that is fitted to the measured shifts of 7 sites. So few sites make the known error itself unsure, and five of them are complex ions, which we calculated in salts of our own choice."]}, "run_times": {"this_property": ["r²SCAN single point with electric field gradients (8 atoms, 3,240 k-points): 2.7 min on 4 vCPUs (Intel Xeon).", "r²SCAN single point with electric field gradients on a coarser k-mesh as a check (8 atoms, 1,568 k-points): 52 s on 4 vCPUs (Intel Xeon).", "r²SCAN single point (8 atoms, 726 k-points): 26 s on 4 vCPUs (AMD EPYC).", "Together these used 16 vCPU-minutes."]}}